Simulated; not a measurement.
{"property": "XPS core-level shifts at a defect", "host": "bixbyite Y₂O₃", "formula": "Y2O3", "space_group": "Ia-3", "defect": "a vacancy of O next to a vacancy of O", "symbol": "v_O–v_O(0)", "charge": 0, "series": ["Core-level shifts of the host's atoms around native defects in bixbyite Y₂O₃"], "method": "Every value is calculated by DFT, and not measured, in the plane-wave PAW program VASP 6.6.1. The cell has 160 sites, on a lattice from r²SCAN in our DFT code, with one mean-value k-point, a cutoff of 410 eV and the PAW files O and Y_sv. The start is the lowest state of this charge in an earlier search of many sites, shapes and spins, in r²SCAN and HSE06. Its relaxation is in the meta-GGA r²SCAN, as a closed shell. That state's bonds, charges and core levels are used to choose at most three atoms, within 5.5 Å of the defect. On that structure, r²SCAN, the screened hybrid HSE06 and the GGA PBEsol give each one's binding energy as the difference of two total energies (ΔSCF), without and with a whole core hole. Its electron leaves the cell, the valence electrons relax, and the atoms and the other core electrons are held. The hole has no spin, and there is no spin–orbit coupling. Such an energy holds a constant of the PAW file, so only its shift is given, from a reference in the same supercell. Our own code aligns each cell with the perfect one by its far atoms' core levels, and takes out the potential of a charged defect's images, as Kumagai and Oba's point charges (Phys. Rev. B 89, 195205) in the crystal's calculated static permittivity. Bader charges are from critic2, with the smooth valence density summed in the whole density's basins, so they can differ from all-electron ones. The warm-ups start from neutral atoms' density, which in a charged cell draws a harmless warning from VASP's mixer (BRMIX).", "definitions": "A positive shift is to a higher binding energy. It's that between two peaks of one sample, with one Fermi level, in the limit of few defects. A defect that moves the Fermi level also moves all the peaks together, which isn't counted. A charged defect's own potential is counted, with no screening by free carriers or by a nearby defect of the other sign. The initial-state part is from the Kohn–Sham core level in the ground state, and the screening part is the rest, which is negative where the electrons screen the hole better than at the reference. The final state is the one that an SCF with a closed shell reached, and there are no satellites, widths or intensities. Few atoms lie beside a dilute defect, so a shift doesn't show that its peak could be seen. A small v is a vacancy.", "lab_check": "This method missed its lab check, whose mark was a mean miss of 25%. On 36 shifts of a host's atom with one or two known bonds changed, r²SCAN's mean miss was 0.63 eV, or 56% of the measured shifts' mean size (59% in HSE06 and 52% in PBEsol). Of the 34 that were measured at 0.3 eV or more, it gave 33 the right sign and 1 almost no shift, but it gave the smaller shift of Si–H in silicon the wrong sign. All are lines of O, C, Si, Ge or As, so no metal's line was checked, and none was measured at a lone defect in a bulk crystal. They are of the same bond at a surface, at an interface or in a film, where its strain, screening and charge differ. Our shift was too large in 13 of the 14 where our defect was charged (mostly O–H), and too small in 15 of the 22 where it was neutral. On 6 shifts between two forms of a guest, mostly in heavily doped or implanted samples, r²SCAN's mean miss was 2.55 eV (89%), with every sign right. Most of that miss is from two shifts in SiO₂ between forms of opposite charge, which it made about 2.5 times too large.", "known_error": "In our tests in r²SCAN, a cell about twice as large moved 35 shifts at 16 charged defects by a mean 0.02 eV (1.5% of their mean size) and at most 0.08, and 12 shifts at 6 neutral ones by a mean 0.04 eV (6%) and at most 0.15, at a deep defect in silicon. A cutoff of 600 eV with harder PAW files for the light elements moved 20 shifts by a mean 0.01 eV (0.7%). Like atoms' core levels in the perfect cells differ by up to 0.04 eV, and mostly by under 0.01, so a shift of under 0.1 eV means little. Searching 61 defects again, with three times the random moves, found a lower state at 7 of their 183 stable charges (4%).", "notes": ["In r²SCAN 0.98 electrons lie in Bader basins with no nucleus, in the vacancy or in bonds, and no atom's charge counts them."], "lines": [{"line": "Y 3d", "atom": "Y1", "which": "the Y whose bonds the defect changes most, or one of several such, which is on or near a site of its own, 2.3 Å from the nearest part of the defect", "neighbours_in_r²SCAN": "4 O at 2.26 to 2.29 Å", "Bader_charge_in_r²SCAN_e": 1.68, "against": "the line of Y on the same kind of site in the perfect crystal", "shift_eV": {"r²SCAN": -0.81, "HSE06": -0.89, "PBEsol": -0.66}, "shift_from_the_mean_line_of_all_its_sites_eV": {"r²SCAN": -0.84, "HSE06": -0.91, "PBEsol": -0.68}, "agreement_between_methods": "The three methods agree on the sign. They span 0.23 eV, or 29% of their mean size.", "parts_in_r²SCAN_eV": {"initial_state": 0.0, "screening": -0.81}, "alignment_and_images_included_in_r²SCAN_eV": -0.05, "reference_sites_in_r²SCAN": [{"share": 0.25, "neighbours": "6 O at 2.28 Å", "Bader_charge_e": 2.21, "shift_from_the_mean_eV": 0.08}, {"is_this_atom's": true, "share": 0.75, "neighbours": "6 O at 2.25 to 2.33 Å", "Bader_charge_e": 2.2, "shift_from_the_mean_eV": -0.03}]}, {"line": "O 1s", "atom": "O11", "which": "of the O at and around the defect, the one with the largest initial-state shift, which is on or near a site of its own, 2.9 Å from the nearest part of the defect", "neighbours_in_r²SCAN": "4 Y at 2.27 to 2.30 Å", "Bader_charge_in_r²SCAN_e": -1.48, "against": "the line of O in the perfect crystal", "shift_eV": {"r²SCAN": -0.04, "HSE06": -0.06, "PBEsol": 0.0}, "agreement_between_methods": "The three methods agree that it's within 0.1 eV of zero. They span 0.06 eV.", "parts_in_r²SCAN_eV": {"initial_state": 0.12, "screening": -0.16}, "alignment_and_images_included_in_r²SCAN_eV": -0.05, "reference_sites_in_r²SCAN": [{"neighbours": "4 Y at 2.25 to 2.33 Å", "Bader_charge_e": -1.47}]}], "structure_in_r²SCAN": {"shape": "A 4-fold site of O is empty. A 4-fold site of O is empty. The two empty sites are 3.12 Å apart.", "largest_force_eV_per_Å": 0.02, "triplet_above_the_closed_shell_at_this_structure_and_k_point_eV": 0.42, "nearest_and_most_shifted_atoms": {"columns": "atom, x, y and z (Å from the defect's middle), Bader charge (e), and initial-state shift (eV; O 1s and Y 3d) from its own site in the perfect crystal, or for one of the defect's own atoms from its reference", "rows": ["Y1 0.000 0.000 -1.681 +1.68 +0.00", "Y2 -0.042 2.646 1.392 +2.03 +0.05", "Y3 0.043 -2.646 1.392 +2.03 +0.06", "Y4 2.683 0.290 1.406 +1.91 -0.06", "Y5 -2.682 -0.290 1.407 +1.91 -0.07", "Y6 -2.343 -2.682 -1.280 +2.03 -0.05", "Y7 2.343 2.682 -1.280 +2.04 -0.05", "O8 1.376 1.600 2.828 -1.48 +0.06", "O9 -1.376 -1.600 2.829 -1.48 +0.06", "O10 1.497 1.282 -2.846 -1.48 +0.12", "O11 -1.496 -1.281 -2.847 -1.48 +0.12", "O12 1.483 3.997 0.339 -1.48 +0.06", "O13 -1.482 -3.997 0.340 -1.48 +0.06", "O14 -3.918 -1.611 -0.103 -1.48 +0.01", "O15 3.919 1.611 -0.103 -1.48 +0.01", "O16 -1.377 1.612 -2.466 -1.47 -0.01", "O17 -3.938 -3.701 -2.442 -1.46 +0.08", "O18 3.939 3.701 -2.442 -1.46 +0.08", "Y19 2.322 -2.661 4.048 +2.19 -0.06"]}, "primitive_cell_Å": ["5.3045 5.3045 5.3045", "5.3045 -5.3045 -5.3045", "-5.3045 5.3045 -5.3045"], "supercell_matrix": [[-1, 1, 0], [0, -1, 1], [1, 2, 1]], "nearest_image_Å": 15}, "run_times": ["r²SCAN relaxation in VASP, with core levels and a triplet's single point (158 atoms): 876 s on 16 vCPUs (AMD EPYC).", "r²SCAN relaxation of the perfect cell in VASP, with core levels and Bader charges (160 atoms): 566 s on 16 vCPUs (AMD EPYC).", "r²SCAN single point in VASP, and its Bader charges in critic2, 2 runs (158 to 160 atoms): 375 to 779 s each on 16 vCPUs (AMD EPYC).", "r²SCAN single points without a core hole and with each, in VASP, from a semilocal warm-up, 3 runs (158 to 160 atoms): 897 to 3,636 s each on 16 vCPUs (AMD EPYC).", "HSE06 single point without a core hole, in VASP, from a semilocal warm-up, 2 runs (158 to 160 atoms): 3,313 to 3,844 s each on 16 vCPUs (AMD EPYC).", "HSE06 single point with a core hole, in VASP, from a semilocal warm-up, 5 runs (158 to 160 atoms): 3,004 to 4,084 s each on 16 vCPUs (AMD EPYC, Intel Xeon).", "PBEsol single points without a core hole and with each, in VASP, from a semilocal warm-up, 3 runs (158 to 160 atoms): 494 to 1,552 s each on 16 vCPUs (AMD EPYC, Intel Xeon).", "PBEsol single point without a core hole, in VASP, from a semilocal warm-up (160 atoms): 256 s on 16 vCPUs (AMD EPYC)."]}